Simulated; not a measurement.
{"title": "Electromigration: the electrons' wind on dissolved Cr as it jumps into a vacancy of Cu", "method": "Plane-wave PAW DFT, at 570 eV with a Fermi–Dirac smearing of 0.1 eV and no spin–orbit coupling, in a cell of 64 sites at the cold lattice. r²SCAN relaxed this named jump's ends, from shaken starts, and its path, by a nudged elastic band of five images, and searched its start and top for lower electronic states. Other routes through the crystal weren't searched here. On a spline through that band, and with no further relaxation, 15 images (half of them by symmetry) gave self-consistent Hamiltonians on 5×5×5 k-points, which the program projected on s, p and d orbitals on 2×2×2. The highest energy is that of a parabola through the top three. The wind is from our own script, and not from that program. It sets each Hamiltonian into the infinite crystal, solves for the scattered waves at the Fermi level (broadened by 0.06 eV) to all orders, fills them as a current would with one relaxation time for all, in both spins, and sums their work on the atom and its yielding neighbours. Between images it interpolates the Hamiltonians by a cubic, and takes more points of that wherever the force peaks. PBEsol and RPBE take the same path, scaled to each one's own volume of the crystal, and start from the same spin state. This is a jump in the bulk, whereas atoms in a thin line mostly move along its boundaries and faces.", "our tests": "From cells of 64 sites to ones of 108 or 125, r²SCAN's K changed by 1 to 11% for the own atoms of Al, Cu and Mo, by 9 µΩ·cm (over half of a value near zero) for Rh's, and by 40% for Ni in NiAl. From about 100 sites to twice as many, it changed by 7% for that jump and by 4% for one of Al in CuAl2. Twice as many images changed it by 2% or less for Mn in Cu and Nb in Al3Nb, by 3 and 12 µΩ·cm (17% and nearly all, of values near zero) for Ir in IrAl and Rh in RhSi, and by 6 to 48% for Co in Cu, Rh, Ir, W and Co2Si, whose electronic state seems to switch on the way. A band of 11 images changed it by at most 5% in five crooked jumps, and twice the broadening raised Mo's by 11%. On unrelaxed jumps in PBEsol, a rough second route through the program's own linear response gave the force at the top within about 15% in Cu and Al and 35% in Mo. The single relaxation time is untested, and matters most where electrons and holes nearly cancel.", "lab check": "This method missed its lab check. Against 14 firmly measured effective charges times resistivities, nearly all in noble or simple metals, the main method had the wrong sign in 1 (sodium, whose cold cell distorted), and erred by a factor of 1.7 on average, with a wrong sign counted as tenfold. Against 14 less certain ones it had the wrong sign in 4, and the factor was 3.3. In transition metals its sign was wrong in 3 of 4. Most measurements include the direct force, and laboratories differ severalfold. We found none for Ru, Mo, Rh, Ir, W or a compound.", "host": {"formula": "Cu", "structure": "fcc", "space group": "Fm-3m (225)", "a, b and c in r²SCAN, Å": [3.576, 3.576, 3.576]}, "jump": {"sites": "from the Cu site to another", "length, Å": 2.53, "in units of a, b and c": [0.0, 0.5, 0.5]}, "result": {"about": "K is the current's work over the whole jump, divided by the jump's length, the charge e and the current density. It's negative where the atom is pushed along the electrons' flow, towards the anode, and K over the metal's resistivity is the wind's part of this jump's effective charge Z*. The field's direct force isn't in it. An element's measured Z* combines all the jumps that carry it through the crystal, and a solute's also has the flow of vacancies around it.", "the wind's coefficient K, in µΩ·cm, for a current along the jump": {"r²SCAN": -130, "PBEsol": -175, "RPBE": -146}, "K with the Fermi level 0.05 eV lower and higher, in r²SCAN": [-134, -127], "direction": "As calculated, with the current along the jump, the wind pushes it along the electrons' flow in each method, and their range is 30% of their mean.", "the size of its mean force at 10 MA/cm², in r²SCAN, eV/µm": 0.13, "the highest energy over the start, with no current, eV": {"r²SCAN": 0.58, "PBEsol": 0.66, "RPBE": 0.56}, "rates": {"about": "The common logarithm of (kT/h) exp(−E/kT), per second, for this jump once the vacancy is there, with the highest energy as E. The prefactor is assumed, so it may be a power of ten or two off. In our tests, larger cells changed such barriers by up to 7%, or by up to about 2.5 powers of ten at 105 °C.", "105 °C": {"r²SCAN": 5.2, "PBEsol": 4.1, "RPBE": 5.4}, "400 °C": {"r²SCAN": 8.8, "PBEsol": 8.2, "RPBE": 9.0}}}, "along the path, in r²SCAN": {"the atom's progress along the jump at each image, Å": [0.14, 0.26, 0.4, 0.55, 0.73, 0.91, 1.09, 1.26, 1.44, 1.62, 1.8, 1.98, 2.13, 2.26, 2.39], "energy at each image, eV": [0.0, 0.02, 0.09, 0.2, 0.33, 0.46, 0.55, 0.58, 0.55, 0.46, 0.33, 0.2, 0.09, 0.02, 0.0], "K in each stretch between images, µΩ·cm": [-126, -127, -129, -138, -151, -166, -174, -174, -165, -152, -138, -129, -127, -126], "its nearest atoms in r²SCAN, Å": {"at the start": ["4 Cu at 2.53", "2 Cu at 2.55", "4 Cu at 2.61", "1 Cu at 2.66"], "at the top": ["4 Cu at 2.42", "4 Cu at 2.76"]}, "its moment at each image, μB": [3.5, 3.6, 3.6, 3.6, 3.7, 3.7, 3.7, 3.7, 3.7, 3.7, 3.7, 3.6, 3.6, 3.6, 3.5], "the whole defect's resistivity, µΩ·cm per at.%": {"by our script, with Ziman's formula, along the jump": {"at the start": 3.79, "at the middle image": 4.51}, "at the start, as a mean over directions": {"by that formula": 4.25, "by the program's own solver, in r²SCAN": 4.27}}}, "series": ["The electrons' wind on dissolved Cr in conductors for wiring", "The electrons' wind on atoms that jump 2.53 Å into a vacancy of Cu"], "structures, in r²SCAN": {"crystal": {"primitive vectors, Å": [[0.0, 1.7879, 1.7879], [1.7879, 0.0, 1.7879], [1.7879, 1.7879, 0.0]], "atoms, Å": ["Cu 0 0 0"], "supercell, in primitive vectors": [[4, 0, 0], [0, 4, 0], [0, 0, 4]]}, "the jump's two sites, Å": [[0.0, 0.0, 0.0], [0.0, 1.7879, 1.7879]], "the atom and its nearest at the start, from its first site": ["Cr 0 0.099 0.099", "Cu 1.845 1.821 0.005", "Cu 1.845 0.005 1.821", "Cu -1.846 0.005 1.821", "Cu -1.846 1.821 0.005", "Cu -0.001 -1.79 1.814", "Cu 0 1.814 -1.791", "Cu -1.797 0.011 -1.789", "Cu 1.797 0.01 -1.789", "Cu -1.798 -1.79 0.011", "Cu 1.797 -1.79 0.011", "Cu 0 -1.779 -1.778", "Cu -0.001 0.027 3.525", "Cu 0 3.525 0.026", "Cu 3.584 -0.001 -0.001", "Cu -3.585 0 -0.001", "Cu 0 0.005 -3.567", "Cu 0 -3.568 0.006"], "the atom and its nearest at the top, from its first site": ["Cr 0 0.894 0.894", "Cu 2.005 -0.062 1.851", "Cu -2.005 1.85 -0.063", "Cu 2.005 1.85 -0.062", "Cu -2.005 -0.063 1.85", "Cu -0.001 -1.719 1.783", "Cu 0 1.781 -1.719", "Cu 0 0.007 3.507", "Cu 0.001 3.507 0.005", "Cu -1.751 1.761 3.511", "Cu 1.751 0.027 -1.723", "Cu -1.752 -1.724 0.027", "Cu -1.752 0.027 -1.724", "Cu 1.752 3.512 1.761", "Cu 1.752 1.761 3.512", "Cu -1.751 3.512 1.761", "Cu 1.751 -1.724 0.027", "Cu 0 3.537 3.537", "Cu 0 -1.749 -1.749"]}, "run_times": ["r²SCAN relaxation of the perfect crystal (1 atoms): 4 s on 8 vCPUs (AMD EPYC).", "r²SCAN relaxations and nudged elastic band in the DFT code (63 atoms): 2,800 s on 16 vCPUs (Intel Xeon 6975P-C).", "r²SCAN single points along a jump, with their models in local orbitals, in the DFT code (63 atoms): 4,088 s on 16 vCPUs (Intel Xeon Platinum 8488C).", "PBEsol stresses of the perfect crystal, for its volume, in the DFT code (1 atoms): 5 s on 8 vCPUs (AMD EPYC).", "PBEsol single points along a jump, with their models in local orbitals, in the DFT code (63 atoms): 2,518 s on 16 vCPUs (Intel Xeon).", "RPBE stresses of the perfect crystal, for its volume, in the DFT code (1 atoms): 6 s on 8 vCPUs (AMD EPYC).", "RPBE single points along a jump, with their models in local orbitals, in the DFT code (63 atoms): 1,832 s on 16 vCPUs (Intel Xeon).", "r²SCAN residual resistivity in the DFT code (63 atoms): 368 s on 16 vCPUs (Intel Xeon)."]}